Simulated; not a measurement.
{"formula": "TlInP2Se6", "space_group": "P-1", "property": "the gap and the moments in a hybrid functional", "method": {"name": "a hybrid functional, starting from the crystal as relaxed in r²SCAN+rVV10", "program": "dft", "settings": {"hybrid": "r2SCAN0"}, "run_in": "r²SCAN0", "as_run": ["The DFT code calculated the crystal as relaxed in r²SCAN+rVV10, with no atom moved, in r²SCAN0, which has 25% exact exchange at every range, with the rest of exchange and correlation from r²SCAN."], "in_general": "Bands and any moments are made self-consistent in the hybrid from the ground state's magnetic order, with atoms held and without spin–orbit coupling. The less a crystal screens, the more exact exchange it needs. In our tests against 125 nonmagnetic solids' measured gaps, HSE06 was mostly nearer where PBE0 gave under 5 eV, which averaged 0.5 too wide. PBE0 was nearer above. Beyond 6.5 eV both fell short. The DFT code gives the levels and the moments, and our own scripts find the band edges among them.", "caveats": ["Spin–orbit coupling, which is left out, may narrow this gap. In our tests on 202 insulators with thallium, pooled over methods from PBE and r²SCAN to hybrids and G₀W₀, it took 0.15 eV off the gap in the median, and up to 1.0."]}, "notes": ["The DFT code calculated the crystal as relaxed in r²SCAN+rVV10, with no atom moved, in r²SCAN0, which has 25% exact exchange at every range, with the rest of exchange and correlation from r²SCAN."], "values": {"band_gap_by_r²SCAN0_in_eV": 3.03}, "structure": {"cell": {"a": 6.47, "b": 7.585, "c": 12.169, "alpha": 100.61, "beta": 93.65, "gamma": 113.3}, "sites": [["Tl", "2i", 0.185, 0.3244, 0.0385], ["In", "2i", 0.293, 0.0689, 0.5919], ["P", "2i", 0.0689, 0.6562, 0.2958], ["P", "2i", 0.1996, 0.9485, 0.2458], ["Se", "2i", 0.0545, 0.2848, 0.5383], ["Se", "2i", 0.0944, 0.9788, 0.7758], ["Se", "2i", 0.2003, 0.5556, 0.8321], ["Se", "2i", 0.3292, 0.9146, 0.0897], ["Se", "2i", 0.3585, 0.5775, 0.3152], ["Se", "2i", 0.4685, 0.1587, 0.3898]], "relaxed_in": "r²SCAN+rVV10", "starting_structure": "a measured one from the Crystallography Open Database"}, "notes_on_the_results": {"notes": ["Band gap (r²SCAN0): 3.03 eV, indirect, from the zone-boundary point k = (0, 0.5, 0) to a point near k = (0, −0.09, 0.4). The least direct gap is 3.22 eV, at the zone-boundary point k = (0, 0.5, 0). Spin–orbit coupling, which is left out, may narrow this gap. In our tests on 202 insulators with thallium, pooled over methods from PBE and r²SCAN to hybrids and G₀W₀, it took 0.15 eV off the gap in the median, and up to 1.0. r²SCAN+rVV10's own gap is 1.77 eV, from a point near k = (0.43, −0.39, 0.52) to a point near k = (0, −0.09, 0.4), and its least direct gap is 1.86 eV. Here k is in the reciprocal axes of the conventional cell."]}, "run_times": {"this_calculation": ["r²SCAN0 single point with band energies (20 atoms, 18 k-points, bands at 14 k-points): 67 s on 32 vCPUs (AMD EPYC)."]}}